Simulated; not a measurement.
{"formula": "RbAgHg2Br6", "space_group": "C2/c", "property": "orbital make-up of the electronic states", "method": {"name": "r²SCAN+rVV10, with Löwdin's projections of the states", "program": "our DFT code", "known_error": "In our tests on 61 crystals, our DFT code and VASP agreed within 0.05 eV on a centre and 1 point on a share nine times in ten, but another choice of orbitals often changes a share by 10 to 60% of itself, and typically moves a centre by 0.1 eV, or by 0.3 for an early metal's d and 0.7 for a metal's p."}, "notes": ["Our DFT code projects the states on free atoms' orbitals, made orthogonal by Löwdin's method, and our own script averages over energy, so counts and shares are approximate.", "A shell's centre is the mean energy of the middle 80% of its filled states, over all its element's atoms, and its marks are the means around their 10% and 90% points. Its count includes its share of the bonds, so a formally empty shell has one too.", "Energies are from the valence-band top, and states are counted down to −12 eV, or −17 for Rb 4p, Hg 5d and Br 4p. A shell may have gaps between its marks, so its centre is a mean and needn't be a level. Weight in a distant band can pull a mark far out, and the centre too.", "The shares of the highest filled and the lowest empty state are means over any states that are degenerate with them. Those within 0.3 eV can differ, since a flatter band nearby can outweigh that state.", "These states are calculated without spin–orbit coupling, which would split Br 4p, Hg 5d and Rb 4p.", "The remaining notes are on the crystal's structure and ground state.", "r²SCAN+rVV10 puts Cu's and Ag's filled d levels too high, so such a compound's gap is typically 1 to 2 eV too narrow, and can close."], "caution": "Some of these results are doubtful; see the notes after them.", "structure": {"cell": {"a": 14.845, "b": 12.376, "c": 8.017, "beta": 110.81}, "sites": [["Rb", "4e", 0, 0.1647, 0.25], ["Ag", "4e", 0, 0.7969, 0.25], ["Hg", "8f", 0.1959, 0.4349, 0.2116], ["Br", "8f", 0.1168, 0.0533, 0.6507], ["Br", "8f", 0.1401, 0.2505, 0.0423], ["Br", "8f", 0.1214, 0.4079, 0.475]], "relaxed_in": "r²SCAN+rVV10", "starting_structure": "a calculated one from the Alexandria database"}, "values": {"filled_shells": {"Rb 4p": {"electrons_per_atom": 6.0, "centre_eV": -9.46, "lower_mark_eV": -9.5, "upper_mark_eV": -9.4}, "Ag 4d": {"electrons_per_atom": 9.9, "centre_eV": -2.07, "lower_mark_eV": -3.1, "upper_mark_eV": -0.5}, "Hg 5d": {"electrons_per_atom": 10.0, "centre_eV": -6.01, "lower_mark_eV": -6.3, "upper_mark_eV": -4.6}, "Br 4p": {"electrons_per_atom": 5.6, "centre_eV": -1.84, "lower_mark_eV": -4.2, "upper_mark_eV": -0.6}}, "shares_within_0.3_eV_of_the_valence_band_top_percent": {"Br 4p": 62, "Ag 4d": 32, "Hg 5d": 2, "the rest": 5}, "shares_within_0.3_eV_of_the_conduction_band_bottom_percent": {"Br 4p": 29, "the rest": 70}, "shares_of_the_highest_filled_state_percent": {"Br 4p": 67, "Ag 4d": 26, "Hg 5d": 3, "the rest": 3}, "shares_of_the_lowest_empty_state_percent": {"Br 4p": 25, "the rest": 75}}, "ground_state": {"method": "r²SCAN+rVV10", "program": "our DFT code", "energy_above_hull_meV_per_atom": 78, "magnetic_order": "none"}, "notes_on_the_results": {"notes": ["The highest energy at which Rb 4p holds most of the states is −9.40 eV, and the next band begins 3.05 eV above that.", "The rest of the states lies in shells that aren't named, such as most elements' outer s, or in no orbital, as between the atoms. At the conduction-band bottom it is so large that the named shells are a poor description. Most metals' empty p shells aren't projected on, so their neighbours' counts and shares take in part of that weight.", "The remaining notes are on the crystal's structure and ground state.", "The crystal's relaxation moved far from the starting structure."]}, "run_times": {"this_property": ["Our DFT code, r²SCAN+rVV10 single point with density of states (20 atoms, 36 k-points, 288-point k-mesh for the density of states): 2.8 min on 16 vCPUs (Intel Xeon)."]}}